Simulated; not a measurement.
{"material": "amorphous Sb₄₉Ge₁₇Te₃₄", "family": "selector and phase-change alloys", "design": {"base": "Sb", "second": "Te", "second_percent": 34, "third": "Ge", "third_percent": 17, "fourth": null, "fourth_percent": 0}, "nominal_atomic_percent": {"Ge": 17.0, "Sb": 49.0, "Te": 34.0}, "method": "One cell of this glass, which learned potentials quenched from the melt and DFT then relaxed. One cell's values scatter about the glass's. The melts were cooled under a load, which was chosen to bring six trial glasses near their measured densities. So fast a quench leaves more disorder than a real glass has, and the composition may really crystallise or unmix. VASP then calculated the cells in r²SCAN+rVV10 at one k-point, without spin. A cell counts as relaxed if no force is over 0.15 eV/Å. A learned potential proposes how the ions follow a strain or a field, and directions in which it slides are pinned. That can leave one cell's modulus a fifth too high. The moduli are Voigt's averages, an upper bound. Neighbours are counted within 0.4 Å of the sum of their covalent radii but not across four-membered rings, and their means are over the atoms. The mean bond length averages each kind of bond's median. The formation energy is from the elements' crystals and molecules, whose runs had their own cutoff and k-meshes, with no correction. The electrons' responses are plain r²SCAN's. The spectrum is of independent electrons on a finer mesh, with the empty bands raised by HSE06's shift. Tauc's line is fitted where α is 100,000 to 400,000 per cm. The index is at 1550 nm, from that spectrum alone. The index leaves out the defects' absorption, below the Tauc gap or under 0.25 eV in r²SCAN. A nearly gapless cell's index can be a fifth from the others'.", "check_against_measurements": {"summary": "Against measurements on chalcogenide films and glasses, this method's mean error, and its root-mean-square error in a change, were: density 3% low and 4% (32 cases, and 1 with no value); Young's modulus 14% low and 20% (32 cases); index 7% high and 11% (18 cases); dielectric constant κ 4% high and 24% (8 cases, and 2 with no value); Tauc gap 22% low and 29% (27 cases). Over amorphous materials of all sorts, they were 1% high and 2% for 50 bond lengths, and 1% high and 13% for 53 coordination numbers. Between like materials the Tauc gap did no better than predicting no change. There were too few cases to judge dielectric constant κ. No formation energy or thermal conductivity was compared.", "properties": {"density": {"bar": "met", "least_change_taken_as_resolved": "10%"}, "Young's modulus": {"bar": "missed, with an error in a change of 20%, against a bar of 13% and 44% for predicting no change", "least_change_taken_as_resolved": "22%"}, "refractive index": {"bar": "missed, with an error in a change of 11%, against a bar of 3.5% and 22% for predicting no change", "least_change_taken_as_resolved": "13%"}, "mean bond length": {"bar": "missed, with an error in a change of 2.7% among films, against a bar of 2% and 22% for predicting no change", "least_change_taken_as_resolved": "4%"}, "mean coordination number": {"bar": "missed, with an error in a change of 13% (15% among films), against a bar of 10% and 69% for predicting no change", "least_change_taken_as_resolved": "17%"}}, "failed": {"Tauc gap, between like materials": "an error in a change of 29%, against a bar of 9% and 24% for predicting no change"}}, "atoms_in_the_cell": {"Ge": 17, "Sb": 50, "Te": 35}, "density_g_per_cm3": 5.816, "youngs_modulus_gpa": 25.75, "mean_coordination": 2.98, "mean_bond_length_angstrom": 2.817, "formation_energy_ev_per_atom": 0.074, "refractive_index": 5.329, "tauc_gap_ev": 0.288, "bulk_modulus_gpa": 19.905, "shear_modulus_gpa": 10.024, "hse06_gap_between_levels_at_gamma_ev": 0.571, "failures": ["It gave no response to a field. The electrons didn't reach self-consistency."], "structure_from_the_learned_potential": {"cubic_cell_side_angstrom": 14.756, "positions_angstrom": {"Ge": [[12.559, 4.487, 4.049], [6.85, 1.133, 9.276], [3.803, 2.798, 3.923], [13.066, 0.817, 2.677], [8.191, 12.658, 14.49], [8.068, 8.495, 4.317], [7.531, 1.466, 1.947], [14.384, 14.06, 9.726], [7.35, 7.602, 11.909], [13.8, 1.186, 11.345], [3.588, 10.17, 4.635], [8.964, 1.384, 8.035], [0.453, 2.037, 2.215], [5.738, 12.465, 2.455], [0.412, 4.296, 1.166], [10.592, 5.851, 11.24], [3.855, 4.432, 2.116]], "Sb": [[5.15, 3.54, 6.146], [4.238, 8.131, 8.358], [5.303, 12.033, 5.604], [0.001, 4.486, 5.516], [6.705, 13.786, 10.938], [13.454, 2.046, 6.772], [8.15, 4.092, 14.146], [6.652, 0.143, 5.275], [1.387, 2.079, 4.671], [0.482, 6.986, 9.486], [4.494, 14.529, 12.798], [12.669, 7.911, 8.544], [2.941, 8.111, 0.778], [11.935, 10.613, 5.226], [11.723, 14.473, 0.587], [11.985, 10.732, 13.394], [11.977, 8.098, 1.832], [6.774, 5.007, 8.604], [1.267, 1.02, 12.764], [9.087, 3.805, 6.983], [4.907, 0.932, 7.45], [14.297, 7.675, 12.15], [2.885, 12.922, 6.969], [5.791, 7.453, 0.414], [10.978, 1.209, 9.74], [6.489, 10.667, 7.876], [1.943, 11.136, 13.263], [12.003, 3.7, 8.66], [1.898, 13.752, 3.881], [14.025, 11.139, 2.254], [2.354, 13.252, 11.397], [13.282, 8.147, 4.45], [1.298, 3.984, 13.458], [3.933, 5.652, 9.794], [1.88, 0.057, 1.117], [3.871, 3.212, 14.524], [14.364, 3.592, 10.324], [9.256, 14.165, 6.285], [8.363, 12.704, 8.588], [1.843, 6.084, 2.587], [8.874, 14.611, 12.763], [11.189, 6.359, 5.406], [2.259, 7.245, 6.467], [9.216, 10.216, 14.289], [3.748, 9.336, 11.873], [6.577, 3.239, 10.834], [10.245, 10.724, 9.714], [4.2, 7.565, 4.282], [2.483, 6.913, 12.933], [11.622, 8.495, 11.277]], "Te": [[14.394, 8.853, 0.484], [13.028, 5.003, 12.559], [9.319, 3.223, 11.629], [6.818, 1.4, 14.09], [5.077, 5.448, 13.173], [7.708, 2.896, 4.682], [12.26, 14.146, 7.945], [13.75, 13.61, 4.305], [8.436, 7.149, 9.454], [12.382, 1.795, 13.542], [12.664, 5.017, 1.434], [14.514, 10.709, 11.542], [8.405, 13.623, 2.224], [1.451, 10.496, 6.154], [9.433, 6.559, 3.184], [11.227, 12.707, 11.471], [2.668, 4.533, 7.52], [9.427, 9.703, 6.183], [6.777, 9.78, 2.451], [9.476, 6.802, 13.55], [0.944, 1.364, 8.476], [4.394, 12.121, 9.338], [5.602, 12.045, 14.457], [11.116, 10.98, 2.166], [2.754, 11.345, 2.411], [4.473, 0.558, 2.68], [3.425, 1.961, 11.094], [6.44, 7.311, 5.989], [6.265, 5.392, 2.294], [11.366, 2.113, 4.263], [2.02, 9.442, 9.599], [14.186, 13.076, 0.088], [9.833, 2.793, 1.267], [12.957, 10.664, 8.03], [7.926, 10.268, 11.696]]}}, "structure_relaxed_by_dft": {"cubic_cell_side_angstrom": 14.986, "positions_angstrom": {"Ge": [[12.731, 4.475, 4.147], [6.729, 1.41, 9.405], [3.794, 2.865, 3.994], [13.28, 0.824, 2.73], [8.186, 12.948, 14.535], [8.272, 8.944, 4.36], [7.561, 1.598, 1.757], [14.535, 14.213, 9.915], [7.755, 7.57, 11.854], [13.938, 1.171, 11.573], [3.685, 10.345, 4.858], [8.967, 1.442, 8.285], [0.432, 2.059, 2.337], [5.922, 12.604, 2.447], [0.431, 4.341, 1.334], [10.937, 5.783, 11.466], [3.93, 4.527, 2.185]], "Sb": [[5.282, 3.528, 6.167], [4.537, 7.692, 8.884], [5.384, 12.185, 5.947], [14.917, 4.456, 5.732], [6.616, 14.227, 11.077], [13.629, 1.968, 6.952], [8.397, 4.253, 14.215], [6.787, 0.021, 5.314], [1.372, 2.114, 4.811], [0.515, 7.051, 9.783], [4.427, 14.796, 13.069], [13.031, 8.047, 8.615], [2.964, 8.189, 0.83], [12.293, 10.692, 5.177], [12.029, 14.696, 0.59], [11.925, 10.772, 13.43], [12.308, 8.234, 1.873], [7.228, 5.312, 8.357], [1.126, 1.281, 13.143], [9.265, 3.74, 6.969], [4.994, 0.927, 7.404], [14.425, 7.886, 12.389], [2.882, 12.972, 7.32], [5.835, 7.482, 0.373], [11.077, 1.268, 9.949], [6.786, 10.682, 7.913], [1.998, 11.261, 13.465], [12.219, 3.72, 8.785], [1.982, 13.929, 3.956], [14.257, 11.432, 2.258], [2.43, 13.387, 11.537], [13.49, 8.134, 4.559], [1.256, 4.11, 13.82], [3.678, 5.174, 10.178], [1.95, 0.1, 1.236], [3.862, 3.297, 14.784], [14.524, 3.624, 10.533], [9.296, 14.394, 6.578], [8.356, 12.891, 8.831], [1.934, 6.198, 2.662], [8.832, 14.953, 12.853], [11.29, 6.418, 5.383], [2.542, 7.159, 6.846], [9.195, 10.474, 14.328], [3.847, 9.387, 12.199], [6.394, 3.799, 10.636], [10.421, 10.996, 9.77], [4.276, 7.719, 4.488], [2.364, 7.091, 13.201], [11.685, 8.566, 11.256]], "Te": [[14.732, 9.056, 0.548], [13.248, 5.024, 12.776], [9.438, 3.443, 11.691], [6.826, 1.633, 14.097], [5.038, 5.513, 13.382], [7.78, 2.807, 4.67], [12.348, 14.348, 8.199], [13.997, 13.843, 4.332], [9.061, 7.281, 9.479], [12.621, 1.845, 13.847], [12.9, 5.077, 1.552], [14.902, 10.767, 11.682], [8.464, 13.96, 1.993], [1.539, 10.601, 6.376], [9.597, 6.968, 3.177], [11.36, 12.894, 11.625], [2.702, 4.37, 7.591], [9.528, 10.435, 6.124], [6.977, 10.01, 2.35], [9.826, 6.945, 13.674], [0.863, 1.302, 8.685], [4.271, 12.136, 9.674], [5.625, 12.211, 14.708], [11.397, 11.111, 2.157], [2.869, 11.494, 2.614], [4.498, 0.632, 2.787], [3.334, 1.981, 11.445], [6.653, 7.638, 5.955], [6.35, 5.509, 2.291], [11.529, 2.113, 4.288], [2.287, 9.349, 9.824], [14.449, 13.311, 0.059], [9.928, 2.9, 1.173], [13.164, 10.799, 8.049], [8.035, 10.316, 11.716]]}}, "run_times": ["melt and quench on a learned NEP in LAMMPS, and an anneal on PET-MAD-S 1.6, 6 runs (98 to 102 atoms): 946 to 1,242 s each on 4 vCPUs (AMD EPYC, Intel Xeon).", "r²SCAN+rVV10 relaxation in VASP, 5 runs (98 to 102 atoms): 443 to 1,384 s each on 16 vCPUs (AMD EPYC, Intel Xeon).", "a step, with no result, 3 runs: 61 to 9,160 s each on 16 vCPUs (AMD EPYC).", "r²SCAN+rVV10 elastic constants in VASP, 5 runs (98 to 102 atoms): 758 to 2,387 s each on 16 vCPUs (AMD EPYC, Intel Xeon).", "HSE06 levels in VASP, 3 runs (98 to 102 atoms): 166 to 209 s each on 16 vCPUs (AMD EPYC, Intel Xeon).", "r²SCAN optical spectrum in VASP, 3 runs (98 to 102 atoms): 492 to 735 s each on 16 vCPUs (AMD EPYC, Intel Xeon)."]}